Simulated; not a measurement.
{"formula": "MnAuZn6", "space_group": "P4/mmm", "property": "magnetic moments under pressure", "method": {"name": "r²SCAN, from cells of slightly less and more volume with the shape and atoms relaxed, at 0 K", "program": "dft", "known_error": "In our tests of r²SCAN on three strongly magnetic metals, the net moment's fall with pressure was within 12% of the measured one in two of them, but three times too small in YFe₂, and in 29 crystals whose d ln m/d ln V was 1 or more, another meta-GGA found no magnetic order in half, and typically differed by a factor of two in the rest."}, "notes": ["The values leave out spin–orbit coupling.", "The remaining notes are on the crystal's structure and ground state.", "r²SCAN can give a metal moments that are too large, or that the real one lacks, and can choose the wrong order."], "caution": "Some of these results are doubtful; see the notes after them.", "values": {"log_moment_slope_with_log_volume": null, "hydrostatic_bulk_modulus_GPa": null}, "structure": {"cell": {"a": 3.954, "c": 7.344}, "sites": [["Mn", "1a", 0, 0, 0], ["Au", "1b", 0, 0, 0.5], ["Zn", "1c", 0.5, 0.5, 0], ["Zn", "1d", 0.5, 0.5, 0.5], ["Zn", "4i", 0, 0.5, 0.2437]], "relaxed_in": "r²SCAN", "starting_structure": "a calculated one from the Alexandria database"}, "ground_state": {"method": "r²SCAN", "program": "dft", "energy_above_hull_meV_per_atom": 33, "magnetic_order": "ferromagnetic"}, "notes_on_the_results": {"notes": ["Under pressure the cell's shape doesn't follow smoothly, so the numbers that follow may be far off, and don't count as results. With 2% less and more volume (steps of 0.02 in ln V), and the shape and atoms relaxed, in the same magnetic order, the pressure changes by +2.21 and −2.01 GPa, which is a bulk modulus of 105 GPa. Each 1% of volume changes a by 0.40% and c by 0.20%. The integral of the spin density's size, which is 0.54 μB per atom, changes by −1.42% when squeezed and by +1.36% when stretched, so d ln m/d ln V is 0.70. The net moment changes by −0.047 and +0.046 μB per formula unit."]}, "run_times": {"this_property": ["r²SCAN relaxation in a fixed cell, 7 runs (8 atoms, 810 k-points, spin-polarised): from 9 s (1 step) to 22 s (3 steps) on 16 vCPUs (AMD EPYC), summing to 96 s."]}}